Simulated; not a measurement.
{"formula": "BiSbO4", "space_group": "P2_1/c", "property": "relaxed structure and formation energy", "method": {"name": "r²SCAN", "program": "dft", "known_error": "On oxides and halides in our tests, it missed measured formation enthalpies by 0.07 eV per atom and volumes by 1% on average. Its competing phases and elements may have used any of our builds. Put on one zero, their energies agreed within 0.13 meV per atom in nine of ten, but about one magnetic run in fifty ended in another state."}, "notes": ["A learned potential took the relaxation's first steps, and DFT finished it. No distortion of lower symmetry was looked for, except any that an order of spins or orbitals brings, so the crystal may be unstable against one.", "The values with spin–orbit coupling rest on a further run, with no atom moved. All the others leave it out. In our tests on four compounds of Pb, formation energies lay 0.12 eV per atom below measured enthalpies on average without the coupling, and 0.03 below with it.", "The hull is built from a list of measured and predicted phases of these elements, in the same method. Most of those were relaxed by a learned potential and then loosely by DFT, which in a few left the potential's cell as it was.", "Without spin–orbit coupling, which lowers free atoms of Tl, Pb, Bi and Po, the cohesive energy is too high.", "A label such as O1 counts that element's sites, in the structure's order.", "The formation energy is relative to rhombohedral Bi, rhombohedral Sb and O₂ molecules.", "With spin–orbit coupling a gap in r²SCAN is usually too narrow, so it needn't be nearer the real one than the gap without."], "values": {"formation_energy_eV_per_atom": -1.427, "energy_above_hull_meV_per_atom": 89, "cohesive_energy_eV_per_atom": 4.13, "band_gap_eV": 2.35, "gap_is_direct": true, "least_direct_gap_eV": 2.35, "density_g_per_cm3": 7.93, "volume_Å3_per_atom": 13.78, "magnetic_order": "none", "formation_energy_with_spin_orbit_eV_per_atom": -1.331, "band_gap_with_spin_orbit_eV": 2.15, "least_direct_gap_with_spin_orbit_eV": 2.15, "dimensions_of_bonding": 3, "is_polar": false, "nearest_neighbours_Å": {"Sb–O": 1.93, "Bi–O": 2.28}, "neighbours": {"Bi": "6 O (2 at 2.28, 2 at 2.34 and 2 at 2.47 Å)", "Sb": "6 O (2 at 1.93, 2 at 2.04 and 2 at 2.05 Å) [SbO₆ octahedron, angles 83 to 97°]", "O1": "1 Sb at 1.93 Å and 2 Bi at 2.28 and 2.34 Å", "O2": "2 Sb at 2.04 and 2.05 Å (139° apart) and 1 Bi at 2.47 Å"}, "shortest_distances_of_other_pairs_Å": {"Bi–Sb": 3.48, "Bi–Bi": 3.83, "Sb–Sb": 3.83}, "lowest_mixture_of_other_formulas": [{"formula": "BiSb3O9", "space_group": "P2_1/m", "share_of_atoms": 0.542, "formation_energy_eV_per_atom": -1.459, "structure_is_from": "Alexandria"}, {"formula": "Bi3SbO7", "space_group": "P-1", "share_of_atoms": 0.458, "formation_energy_eV_per_atom": -1.423, "structure_is_from": "the Materials Project"}], "energy_above_that_mixture_meV_per_atom": 16}, "measured": ["Measured on BiSbO4 (C2/c): volume 12.86 Å³/atom (293 K, diffraction)."], "structure": {"cell": {"a": 5.947, "b": 5.053, "c": 5.757, "beta": 107.1}, "sites": [["Bi", "2a", 0, 0, 0], ["Sb", "2d", 0.5, 0, 0.5], ["O", "4e", 0.1843, 0.1424, 0.3966], ["O", "4e", 0.3788, 0.7223, 0.6926]], "relaxed_in": "r²SCAN", "before_relaxation": {"source": "a calculated one from the Alexandria database", "space_group": "P2_1/c", "cell": {"a": 6.022, "b": 5.103, "c": 5.85, "beta": 107.73}, "sites": [["Bi", "2a", 0, 0, 0], ["Sb", "2d", 0.5, 0, 0.5], ["O", "4e", 0.1827, 0.1435, 0.3941], ["O", "4e", 0.3763, 0.7203, 0.6901]]}}, "notes_on_the_results": {"notes": ["Through its 6 O, Bi shares edges with 2 Sb, and corners with 4 Bi (Bi–O–Bi 112°) and 4 Sb. Through its 6 O, Sb shares edges with 2 Bi, and corners with 4 Bi and 4 Sb (Sb–O–Sb 139°).", "The crystal lies 89 meV per atom above another structure of this formula, a measured one (COD 1558107) in space group C2/c. That structure has a formation energy of −1.516 eV per atom and 13.1 Å³ per atom, and is listed with 12 atoms in its primitive cell. On its own mesh of k-points, that structure's gap is 3.4 eV in r²SCAN.", "No moments survive from a start with parallel spins.", "The band gap is direct, at the zone-boundary point k = (0.5, 0, 0). Here k is in the reciprocal axes of the conventional cell.", "Without spin–orbit coupling, a wide gap in r²SCAN of an oxide of Bi is typically within about 10% of the measured edge of absorption."]}, "run_times": {"relaxation_and_ground_state": ["The learned potential PET-MAD, first guess at the structure, which DFT may not use (12 atoms): 15 s on 4 vCPUs (Intel Xeon).", "r²SCAN single point, 3 runs (12 atoms): from 8 s (36 k-points) to 23 s (252 k-points) on 4 vCPUs (Intel Xeon), summing to 52 s.", "r²SCAN relaxation (12 atoms, 60 k-points, 6 steps): 11 s on 4 vCPUs (Intel Xeon).", "r²SCAN single point with band energies (12 atoms, 60 k-points, bands at 128 k-points): 4 s on 16 vCPUs (AMD EPYC).", "r²SCAN single point with band energies, 2 runs (12 atoms, 60 k-points): 10 s (bands at 11 k-points) and 12 s (bands at 18 k-points) on 4 vCPUs (Intel Xeon).", "r²SCAN+SOC single point with band energies, 2 runs (12 atoms, 36 k-points): 4 s (bands at 14 k-points) and 7 s (with a search for the band edges over many further k-points) on 16 vCPUs.", "Together these used 11 vCPU-minutes."]}}